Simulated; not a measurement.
{"material": "amorphous Nd₀.₆Sc₀.₄O₁.₀₉N₀.₂₇ on GaN", "family": "amorphous insulators on GaN and silicon carbide", "design": {"channel": "GaN", "host": "Nd", "guest": "Sc", "share": 0.4, "nitrogen": 0.2}, "what": "one periodic stack of amorphous Nd₀.₆Sc₀.₄O₁.₀₉N₀.₂₇ and GaN(0001), with two interfaces", "formula": "Ga120Nd27Sc18H18N135O54", "method": "Quenched from the melt with the learned potential PET-MAD, and partly relaxed in r²SCAN (our DFT code) with the channel's inner planes held. The barriers use this stack's line-up, HSE06 edges for the channel, and dielectric-dependent PBE0 edges for the vibrating glass. The channel is two mirrored halves, whose backs are capped with hydrogen and face each other across a gap.", "check_against_measurements": {"summary": "Barriers for holes were compared with 18 photoemission values from three groups, mostly of simple oxides on GaN. A change of insulator within one group's values was 0.63 eV off, against 1.03 eV for predicting no change, but among the metal oxides alone it was hardly better than predicting no change. Barriers for electrons failed the same check (1.6 eV off, no better than no change), and oxynitrides, the interface's own dipole and the other properties are unchecked.", "properties": {"barrier for holes": {"bar": "missed, with an error in a change of 0.63 eV, where 0.5 was allowed and predicting no change gives 1.03", "least_change_taken_as_resolved": "0.65 eV"}}, "failed": {"barrier for electrons": "an error in a change of 1.63 eV, against a bar of 0.50 and 1.60 for predicting no change"}}, "known_limit": "Against 12 measured cases on GaN and SiC, ten of this method's conduction edges were within about 0.8 eV, as often high as low. MgO's was about 3 eV too low, and that of an oxide of Al and Ti 1.5 eV too high. So a change in the barrier for electrons between insulators was no better than predicting none. Where our DFT code holds a lanthanide's 4f shell in the core, it uses pslibrary's PAW files with an added f projector. That projector was set by agreement with VASP, so a repeat in VASP isn't wholly independent.", "caveats": ["The learned potential treated Nd as La. DFT has Nd with its 4f shell in the core, so the edges leave out any 4f levels.", "By our own rule, a cell is partly crystallised if its cations' strongest Bragg peak is over half a perfect crystal's. Glassy ones have 0.15 to 0.4 of it, and some lie between.", "The hybrid's gaps of these glasses can miss those of real films by about 2 eV either way. Silica's is 9.9 eV against a measured 8.9 (Afanas'ev and Stesmans, 2000), and MgO's barriers on GaN are 2.3 eV for holes and 0.1 for electrons, against a measured 1.2 and 2.8 (Supardan and colleagues, 2019)."], "quench_ps": 13.8, "partly_crystallised": false, "strongest_bragg_peak_of_the_cations": 0.233, "barriers_ev": {"electrons": 0.58, "holes": -0.08}, "r2scan_gap_at_one_k_point_ev": 1.053, "largest_force_left_ev_angstrom": 0.095, "structure_from_learned_potential": {"lattice_angstrom": [[9.567, 5.524, 0.0], [-9.567, 5.524, 0.0], [0.0, 0.0, 48.535]], "sites_fractional": [["Ga", 0.0028, 0.5069, 0.5781], ["Ga", 0.1636, 0.8358, 0.5651], ["Ga", 0.0005, 0.0135, 0.5807], ["Ga", 0.1659, 0.336, 0.5807], ["Ga", 0.3387, 0.6701, 0.5799], ["Ga", 0.3288, 0.1633, 0.5795], ["Ga", 0.4996, 0.4984, 0.5766], ["Ga", 0.6684, 0.8372, 0.5837], ["Ga", 0.4929, 0.9959, 0.58], ["Ga", 0.6695, 0.3338, 0.5766], ["Ga", 0.835, 0.6703, 0.5786], ["Ga", 0.8252, 0.1653, 0.5769], ["N", 0.1717, 0.67, 0.5641], ["N", 0.3326, 0.0028, 0.5631], ["N", 0.1677, 0.1727, 0.5655], ["N", 0.3311, 0.5006, 0.5657], ["N", 0.5032, 0.8334, 0.5661], ["N", 0.4984, 0.33, 0.5648], ["N", 0.6675, 0.67, 0.5663], ["N", 0.8298, 0.9995, 0.5654], ["N", 0.6584, 0.163, 0.5643], ["N", 0.836, 0.5047, 0.5648], ["N", 0.9974, 0.8413, 0.5646], ["N", 0.9985, 0.3363, 0.566], ["Ga", 0.1679, 0.6633, 0.5232], ["Ga", 0.3381, 0.0047, 0.5231], ["Ga", 0.1667, 0.1676, 0.5253], ["Ga", 0.3324, 0.4994, 0.5251], ["Ga", 0.5016, 0.8334, 0.5258], ["Ga", 0.4996, 0.3327, 0.5247], ["Ga", 0.6664, 0.6684, 0.5255], ["Ga", 0.8317, 0.9987, 0.5254], ["Ga", 0.6655, 0.1658, 0.5244], ["Ga", 0.8336, 0.5007, 0.5245], ["Ga", 0.9951, 0.8346, 0.5235], ["Ga", 0.0002, 0.3329, 0.5252], ["N", 0.0, 0.5, 0.5114], ["N", 0.1667, 0.8333, 0.5114], ["N", 0.0, 0.0, 0.5114], ["N", 0.1667, 0.3333, 0.5114], ["N", 0.3333, 0.6667, 0.5114], ["N", 0.3333, 0.1667, 0.5114], ["N", 0.5, 0.5, 0.5114], ["N", 0.6667, 0.8333, 0.5114], ["N", 0.5, 0.0, 0.5114], ["N", 0.6667, 0.3333, 0.5114], ["N", 0.8333, 0.6667, 0.5114], ["N", 0.8333, 0.1667, 0.5114], ["Ga", 0.0, 0.5, 0.4711], ["Ga", 0.1667, 0.8333, 0.4711], ["Ga", 0.0, 0.0, 0.4711], ["Ga", 0.1667, 0.3333, 0.4711], ["Ga", 0.3333, 0.6667, 0.4711], ["Ga", 0.3333, 0.1667, 0.4711], ["Ga", 0.5, 0.5, 0.4711], ["Ga", 0.6667, 0.8333, 0.4711], ["Ga", 0.5, 0.0, 0.4711], ["Ga", 0.6667, 0.3333, 0.4711], ["Ga", 0.8333, 0.6667, 0.4711], ["Ga", 0.8333, 0.1667, 0.4711], ["N", 0.1667, 0.6667, 0.4579], ["N", 0.3333, 1.0, 0.4579], ["N", 0.1667, 0.1667, 0.4579], ["N", 0.3333, 0.5, 0.4579], ["N", 0.5, 0.8333, 0.4579], ["N", 0.5, 0.3333, 0.4579], ["N", 0.6667, 0.6667, 0.4579], ["N", 0.8333, 1.0, 0.4579], ["N", 0.6667, 0.1667, 0.4579], ["N", 0.8333, 0.5, 0.4579], ["N", 0.0, 0.8333, 0.4579], ["N", 1.0, 0.3333, 0.4579], ["Ga", 0.1667, 0.6667, 0.4176], ["Ga", 0.3333, 1.0, 0.4176], ["Ga", 0.1667, 0.1667, 0.4176], ["Ga", 0.3333, 0.5, 0.4176], ["Ga", 0.5, 0.8333, 0.4176], ["Ga", 0.5, 0.3333, 0.4176], ["Ga", 0.6667, 0.6667, 0.4176], ["Ga", 0.8333, 1.0, 0.4176], ["Ga", 0.6667, 0.1667, 0.4176], ["Ga", 0.8333, 0.5, 0.4176], ["Ga", 0.0, 0.8333, 0.4176], ["Ga", 1.0, 0.3333, 0.4176], ["N", 0.0, 0.5, 0.4044], ["N", 0.1667, 0.8333, 0.4044], ["N", 0.0, 0.0, 0.4044], ["N", 0.1667, 0.3333, 0.4044], ["N", 0.3333, 0.6667, 0.4044], ["N", 0.3333, 0.1667, 0.4044], ["N", 0.5, 0.5, 0.4044], ["N", 0.6667, 0.8333, 0.4044], ["N", 0.5, 0.0, 0.4044], ["N", 0.6667, 0.3333, 0.4044], ["N", 0.8333, 0.6667, 0.4044], ["N", 0.8333, 0.1667, 0.4044], ["Ga", 0.0, 0.5, 0.364], ["Ga", 0.1667, 0.8333, 0.364], ["Ga", 0.0, 0.0, 0.364], ["Ga", 0.1667, 0.3333, 0.364], ["Ga", 0.3333, 0.6667, 0.364], ["Ga", 0.3333, 0.1667, 0.364], ["Ga", 0.5, 0.5, 0.364], ["Ga", 0.6667, 0.8333, 0.364], ["Ga", 0.5, 0.0, 0.364], ["Ga", 0.6667, 0.3333, 0.364], ["Ga", 0.8333, 0.6667, 0.364], ["Ga", 0.8333, 0.1667, 0.364], ["N", 0.1667, 0.6667, 0.3509], ["N", 0.3333, 1.0, 0.3509], ["N", 0.1667, 0.1667, 0.3509], ["N", 0.3333, 0.5, 0.3509], ["N", 0.5, 0.8333, 0.3509], ["N", 0.5, 0.3333, 0.3509], ["N", 0.6667, 0.6667, 0.3509], ["N", 0.8333, 1.0, 0.3509], ["N", 0.6667, 0.1667, 0.3509], ["N", 0.8333, 0.5, 0.3509], ["N", 0.0, 0.8333, 0.3509], ["N", 1.0, 0.3333, 0.3509], ["H", 0.3333, 1.0, 0.3298], ["H", 0.1667, 0.1667, 0.3298], ["H", 0.3333, 0.5, 0.3298], ["H", 0.5, 0.8333, 0.3298], ["H", 0.6667, 0.6667, 0.3298], ["H", 0.6667, 0.1667, 0.3298], ["H", 0.8333, 0.5, 0.3298], ["H", 0.0, 0.8333, 0.3298], ["H", 1.0, 0.3333, 0.3298], ["Ga", 0.0102, 0.5063, 0.9982], ["Ga", 0.1606, 0.8319, 0.0007], ["Ga", 0.992, 0.9929, 0.9972], ["Ga", 0.1846, 0.3302, 0.9997], ["Ga", 0.3332, 0.669, 0.0014], ["Ga", 0.3403, 0.1613, 0.9964], ["Ga", 0.5007, 0.5012, 0.0057], ["Ga", 0.6683, 0.836, 0.9977], ["Ga", 0.4973, 0.0, 0.0081], ["Ga", 0.6692, 0.3497, 0.9989], ["Ga", 0.8197, 0.6391, 0.001], ["Ga", 0.828, 0.1757, 0.9961], ["N", 0.1694, 0.6708, 0.0143], ["N", 0.3284, 0.9963, 0.0146], ["N", 0.1679, 0.1547, 0.0112], ["N", 0.3359, 0.5042, 0.0148], ["N", 0.5029, 0.8345, 0.0138], ["N", 0.4962, 0.3317, 0.0136], ["N", 0.6677, 0.6685, 0.014], ["N", 0.8321, 0.0072, 0.0111], ["N", 0.6622, 0.1738, 0.0132], ["N", 0.8418, 0.4917, 0.0158], ["N", 0.9862, 0.8222, 0.0118], ["N", 0.0097, 0.3332, 0.0101], ["Ga", 0.1659, 0.6667, 0.0538], ["Ga", 0.3308, 0.9998, 0.0546], ["Ga", 0.1666, 0.1642, 0.0523], ["Ga", 0.3324, 0.5001, 0.0548], ["Ga", 0.5008, 0.8317, 0.0544], ["Ga", 0.4994, 0.3313, 0.0539], ["Ga", 0.6682, 0.6684, 0.0542], ["Ga", 0.8338, 0.0018, 0.052], ["Ga", 0.6691, 0.17, 0.0539], ["Ga", 0.835, 0.4991, 0.0546], ["Ga", 0.9977, 0.8322, 0.0528], ["Ga", 0.0012, 0.3336, 0.0518], ["N", 0.0, 0.5, 0.0667], ["N", 0.1667, 0.8333, 0.0667], ["N", 0.0, 0.0, 0.0667], ["N", 0.1667, 0.3333, 0.0667], ["N", 0.3333, 0.6667, 0.0667], ["N", 0.3333, 0.1667, 0.0667], ["N", 0.5, 0.5, 0.0667], ["N", 0.6667, 0.8333, 0.0667], ["N", 0.5, 0.0, 0.0667], ["N", 0.6667, 0.3333, 0.0667], ["N", 0.8333, 0.6667, 0.0667], ["N", 0.8333, 0.1667, 0.0667], ["Ga", 0.0, 0.5, 0.107], ["Ga", 0.1667, 0.8333, 0.107], ["Ga", 0.0, 0.0, 0.107], ["Ga", 0.1667, 0.3333, 0.107], ["Ga", 0.3333, 0.6667, 0.107], ["Ga", 0.3333, 0.1667, 0.107], ["Ga", 0.5, 0.5, 0.107], ["Ga", 0.6667, 0.8333, 0.107], ["Ga", 0.5, 0.0, 0.107], ["Ga", 0.6667, 0.3333, 0.107], ["Ga", 0.8333, 0.6667, 0.107], ["Ga", 0.8333, 0.1667, 0.107], ["N", 0.1667, 0.6667, 0.1202], ["N", 0.3333, 1.0, 0.1202], ["N", 0.1667, 0.1667, 0.1202], ["N", 0.3333, 0.5, 0.1202], ["N", 0.5, 0.8333, 0.1202], ["N", 0.5, 0.3333, 0.1202], ["N", 0.6667, 0.6667, 0.1202], ["N", 0.8333, 1.0, 0.1202], ["N", 0.6667, 0.1667, 0.1202], ["N", 0.8333, 0.5, 0.1202], ["N", 0.0, 0.8333, 0.1202], ["N", 1.0, 0.3333, 0.1202], ["Ga", 0.1667, 0.6667, 0.1605], ["Ga", 0.3333, 1.0, 0.1605], ["Ga", 0.1667, 0.1667, 0.1605], ["Ga", 0.3333, 0.5, 0.1605], ["Ga", 0.5, 0.8333, 0.1605], ["Ga", 0.5, 0.3333, 0.1605], ["Ga", 0.6667, 0.6667, 0.1605], ["Ga", 0.8333, 1.0, 0.1605], ["Ga", 0.6667, 0.1667, 0.1605], ["Ga", 0.8333, 0.5, 0.1605], ["Ga", 0.0, 0.8333, 0.1605], ["Ga", 1.0, 0.3333, 0.1605], ["N", 0.0, 0.5, 0.1737], ["N", 0.1667, 0.8333, 0.1737], ["N", 0.0, 0.0, 0.1737], ["N", 0.1667, 0.3333, 0.1737], ["N", 0.3333, 0.6667, 0.1737], ["N", 0.3333, 0.1667, 0.1737], ["N", 0.5, 0.5, 0.1737], ["N", 0.6667, 0.8333, 0.1737], ["N", 0.5, 0.0, 0.1737], ["N", 0.6667, 0.3333, 0.1737], ["N", 0.8333, 0.6667, 0.1737], ["N", 0.8333, 0.1667, 0.1737], ["Ga", 0.0, 0.5, 0.214], ["Ga", 0.1667, 0.8333, 0.214], ["Ga", 0.0, 0.0, 0.214], ["Ga", 0.1667, 0.3333, 0.214], ["Ga", 0.3333, 0.6667, 0.214], ["Ga", 0.3333, 0.1667, 0.214], ["Ga", 0.5, 0.5, 0.214], ["Ga", 0.6667, 0.8333, 0.214], ["Ga", 0.5, 0.0, 0.214], ["Ga", 0.6667, 0.3333, 0.214], ["Ga", 0.8333, 0.6667, 0.214], ["Ga", 0.8333, 0.1667, 0.214], ["N", 0.1667, 0.6667, 0.2272], ["N", 0.3333, 1.0, 0.2272], ["N", 0.1667, 0.1667, 0.2272], ["N", 0.3333, 0.5, 0.2272], ["N", 0.5, 0.8333, 0.2272], ["N", 0.5, 0.3333, 0.2272], ["N", 0.6667, 0.6667, 0.2272], ["N", 0.8333, 1.0, 0.2272], ["N", 0.6667, 0.1667, 0.2272], ["N", 0.8333, 0.5, 0.2272], ["N", 0.0, 0.8333, 0.2272], ["N", 1.0, 0.3333, 0.2272], ["H", 0.3333, 1.0, 0.2482], ["H", 0.1667, 0.1667, 0.2482], ["H", 0.3333, 0.5, 0.2482], ["H", 0.5, 0.8333, 0.2482], ["H", 0.6667, 0.6667, 0.2482], ["H", 0.6667, 0.1667, 0.2482], ["H", 0.8333, 0.5, 0.2482], ["H", 0.0, 0.8333, 0.2482], ["H", 1.0, 0.3333, 0.2482], ["Nd", 0.5392, 0.1173, 0.8158], ["O", 0.1478, 0.3411, 0.62], ["O", 0.7727, 0.1533, 0.8257], ["O", 0.4934, 0.475, 0.6145], ["O", 0.2787, 0.3569, 0.9652], ["Nd", 0.8487, 0.5071, 0.6455], ["Nd", 0.4751, 0.3696, 0.935], ["O", 0.9745, 0.9713, 0.9586], ["O", 0.1056, 0.9357, 0.6578], ["O", 0.2543, 0.2924, 0.775], ["O", 0.9224, 0.6466, 0.8015], ["O", 0.9083, 0.5265, 0.8544], ["Sc", 0.426, 0.2776, 0.8604], ["O", 0.5416, 0.7534, 0.8614], ["O", 0.1532, 0.7299, 0.739], ["Sc", 0.828, 0.4035, 0.9442], ["Sc", 0.3458, 0.4303, 0.7016], ["O", 0.1895, 0.5113, 0.8008], ["O", 0.6086, 0.5703, 0.803], ["O", 0.7602, 0.0909, 0.8845], ["O", 0.6031, 0.4614, 0.8657], ["O", 0.8689, 0.6926, 0.6163], ["Sc", 0.1932, 0.7249, 0.9406], ["Sc", 0.8697, 0.8508, 0.6369], ["N", 0.9543, 0.3358, 0.7662], ["Nd", 0.7418, 0.8802, 0.7019], ["O", 0.8778, 0.8067, 0.7322], ["Sc", 0.7306, 0.5338, 0.8307], ["O", 0.3243, 0.6641, 0.9637], ["N", 0.6746, 0.8337, 0.6241], ["O", 0.5247, 0.8823, 0.691], ["Nd", 0.1355, 0.4156, 0.9383], ["Nd", 0.2965, 0.7012, 0.7028], ["Nd", 0.6189, 0.0125, 0.6451], ["O", 0.2848, 0.5286, 0.6719], ["Nd", 0.6909, 0.534, 0.7069], ["O", 0.7015, 0.3554, 0.8121], ["Nd", 0.2771, 0.9469, 0.7597], ["O", 0.4882, 0.124, 0.8643], ["N", 0.5158, 0.0406, 0.7679], ["Nd", 0.5072, 0.3741, 0.7753], ["N", 0.3241, 0.1397, 0.6183], ["Nd", 0.9443, 0.5442, 0.7549], ["N", 0.0253, 0.5377, 0.9597], ["O", 0.808, 0.7354, 0.847], ["Nd", 0.8079, 0.7521, 0.7788], ["O", 0.6831, 0.3486, 0.615], ["O", 0.2907, 0.3424, 0.8476], ["Nd", 0.8017, 0.969, 0.8495], ["Nd", 0.0549, 0.8163, 0.6979], ["Nd", 0.3264, 0.5643, 0.8386], ["N", 0.998, 0.0426, 0.6191], ["Nd", 0.0485, 0.783, 0.8402], ["O", 0.6362, 0.2107, 0.7001], ["Nd", 0.9459, 0.3979, 0.8184], ["O", 0.3248, 0.6521, 0.6183], ["O", 0.7964, 0.1624, 0.6145], ["N", 0.6606, 0.8132, 0.9596], ["O", 0.5316, 0.616, 0.6981], ["N", 0.4972, 0.9232, 0.9267], ["Nd", 0.8761, 0.2743, 0.703], ["O", 0.633, 0.2859, 0.9205], ["Nd", 0.3928, 0.8746, 0.8839], ["Sc", 0.5039, 0.3159, 0.6303], ["Nd", 0.5008, 0.6284, 0.6451], ["O", 0.885, 0.9751, 0.7992], ["Nd", 0.8117, 0.0399, 0.9279], ["O", 0.0834, 0.3953, 0.8597], ["Sc", 0.181, 0.1308, 0.6432], ["O", 0.4588, 0.3517, 0.7241], ["O", 0.2924, 0.2546, 0.6771], ["O", 0.3141, 0.2353, 0.8969], ["Sc", 0.5554, 0.1121, 0.9448], ["O", 0.0439, 0.0727, 0.8556], ["N", 0.2523, 0.615, 0.9087], ["O", 0.8985, 0.5171, 0.7075], ["O", 0.7222, 0.5245, 0.7546], ["O", 0.1538, 0.7042, 0.6676], ["N", 0.712, 0.4997, 0.9678], ["Sc", 0.4336, 0.2064, 0.6962], ["O", 0.927, 0.4162, 0.908], ["Sc", 0.1689, 0.4088, 0.7655], ["O", 0.8283, 0.7315, 0.6734], ["Sc", 0.6493, 0.6711, 0.8788], ["O", 0.7988, 0.8385, 0.9003], ["Nd", 0.7381, 0.2818, 0.8782], ["O", 0.2128, 0.7042, 0.8519], ["N", 0.3996, 0.1525, 0.9598], ["Nd", 0.7923, 0.7298, 0.942], ["Sc", 0.551, 0.0351, 0.7215], ["O", 0.5601, 0.6025, 0.9177], ["N", 0.4445, 0.9586, 0.6172], ["O", 0.5884, 0.3852, 0.6671], ["O", 0.1743, 0.9424, 0.8061], ["Nd", 0.1763, 0.0277, 0.9311], ["Nd", 0.2172, 0.8461, 0.6278], ["O", 0.2424, 0.4866, 0.7284], ["Sc", 0.4787, 0.7301, 0.9359], ["N", 0.3382, 0.0076, 0.7135], ["Nd", 0.1591, 0.1403, 0.8115], ["O", 0.0522, 0.1959, 0.9153], ["Sc", 0.9527, 0.1924, 0.6363], ["O", 0.4074, 0.2259, 0.8172], ["O", 0.1654, 0.8585, 0.9633], ["N", 0.752, 0.0559, 0.7285], ["N", 0.7771, 0.2025, 0.9595], ["O", 0.8597, 0.0773, 0.6714], ["Nd", 0.7863, 0.0957, 0.7742], ["O", 0.1753, 0.8389, 0.9063], ["Sc", 0.0833, 0.5515, 0.8814], ["Sc", 0.155, 0.5092, 0.6404], ["Sc", 0.1376, 0.2468, 0.8776], ["O", 0.0322, 0.5571, 0.6152], ["O", 0.9641, 0.367, 0.6589]]}, "structure_after_r2scan": {"lattice_angstrom": [[9.567, 5.524, 0.0], [-9.567, 5.524, 0.0], [0.0, 0.0, 48.535]], "sites_fractional": [["Ga", 0.002, 0.5049, 0.5789], ["Ga", 0.1649, 0.8373, 0.5659], ["Ga", 0.0017, 0.0105, 0.5805], ["Ga", 0.1648, 0.3329, 0.5803], ["Ga", 0.338, 0.6681, 0.5801], ["Ga", 0.3328, 0.1659, 0.5794], ["Ga", 0.501, 0.499, 0.5779], ["Ga", 0.6708, 0.8365, 0.5844], ["Ga", 0.492, 0.9932, 0.5816], ["Ga", 0.6687, 0.334, 0.5781], ["Ga", 0.8357, 0.6675, 0.5789], ["Ga", 0.8238, 0.1636, 0.5773], ["N", 0.1712, 0.6699, 0.5647], ["N", 0.3347, 0.0025, 0.5635], ["N", 0.1685, 0.1712, 0.5652], ["N", 0.3316, 0.4991, 0.5661], ["N", 0.5038, 0.8319, 0.5666], ["N", 0.5012, 0.3335, 0.5649], ["N", 0.6689, 0.6693, 0.5667], ["N", 0.8309, 0.9994, 0.5656], ["N", 0.6574, 0.1627, 0.5651], ["N", 0.8363, 0.5025, 0.5649], ["N", 0.9973, 0.8389, 0.5645], ["N", 0.9977, 0.3347, 0.5662], ["Ga", 0.1678, 0.6635, 0.5237], ["Ga", 0.3384, 0.0047, 0.5235], ["Ga", 0.1669, 0.1675, 0.5253], ["Ga", 0.3328, 0.4992, 0.5255], ["Ga", 0.5019, 0.8335, 0.5263], ["Ga", 0.5003, 0.3336, 0.525], ["Ga", 0.6665, 0.6682, 0.526], ["Ga", 0.8318, 0.9986, 0.5256], ["Ga", 0.665, 0.1658, 0.5251], ["Ga", 0.8333, 0.5001, 0.5249], ["Ga", 0.9953, 0.8343, 0.5237], ["Ga", 0.9998, 0.3327, 0.5255], ["N", 0.0, 0.5, 0.5114], ["N", 0.1667, 0.8333, 0.5114], ["N", 0.0, 0.0, 0.5114], ["N", 0.1667, 0.3333, 0.5114], ["N", 0.3333, 0.6667, 0.5114], ["N", 0.3333, 0.1667, 0.5114], ["N", 0.5, 0.5, 0.5114], ["N", 0.6667, 0.8333, 0.5114], ["N", 0.5, 0.0, 0.5114], ["N", 0.6667, 0.3333, 0.5114], ["N", 0.8333, 0.6667, 0.5114], ["N", 0.8333, 0.1667, 0.5114], ["Ga", 0.0, 0.5, 0.4711], ["Ga", 0.1667, 0.8333, 0.4711], ["Ga", 0.0, 0.0, 0.4711], ["Ga", 0.1667, 0.3333, 0.4711], ["Ga", 0.3333, 0.6667, 0.4711], ["Ga", 0.3333, 0.1667, 0.4711], ["Ga", 0.5, 0.5, 0.4711], ["Ga", 0.6667, 0.8333, 0.4711], ["Ga", 0.5, 0.0, 0.4711], ["Ga", 0.6667, 0.3333, 0.4711], ["Ga", 0.8333, 0.6667, 0.4711], ["Ga", 0.8333, 0.1667, 0.4711], ["N", 0.1667, 0.6667, 0.4579], ["N", 0.3333, 1.0, 0.4579], ["N", 0.1667, 0.1667, 0.4579], ["N", 0.3333, 0.5, 0.4579], ["N", 0.5, 0.8333, 0.4579], ["N", 0.5, 0.3333, 0.4579], ["N", 0.6667, 0.6667, 0.4579], ["N", 0.8333, 1.0, 0.4579], ["N", 0.6667, 0.1667, 0.4579], ["N", 0.8333, 0.5, 0.4579], ["N", 0.0, 0.8333, 0.4579], ["N", 1.0, 0.3333, 0.4579], ["Ga", 0.1667, 0.6667, 0.4176], ["Ga", 0.3333, 1.0, 0.4176], ["Ga", 0.1667, 0.1667, 0.4176], ["Ga", 0.3333, 0.5, 0.4176], ["Ga", 0.5, 0.8333, 0.4176], ["Ga", 0.5, 0.3333, 0.4176], ["Ga", 0.6667, 0.6667, 0.4176], ["Ga", 0.8333, 1.0, 0.4176], ["Ga", 0.6667, 0.1667, 0.4176], ["Ga", 0.8333, 0.5, 0.4176], ["Ga", 0.0, 0.8333, 0.4176], ["Ga", 1.0, 0.3333, 0.4176], ["N", 0.0, 0.5, 0.4044], ["N", 0.1667, 0.8333, 0.4044], ["N", 0.0, 0.0, 0.4044], ["N", 0.1667, 0.3333, 0.4044], ["N", 0.3333, 0.6667, 0.4044], ["N", 0.3333, 0.1667, 0.4044], ["N", 0.5, 0.5, 0.4044], ["N", 0.6667, 0.8333, 0.4044], ["N", 0.5, 0.0, 0.4044], ["N", 0.6667, 0.3333, 0.4044], ["N", 0.8333, 0.6667, 0.4044], ["N", 0.8333, 0.1667, 0.4044], ["Ga", 0.0, 0.5, 0.364], ["Ga", 0.1667, 0.8333, 0.364], ["Ga", 0.0, 0.0, 0.364], ["Ga", 0.1667, 0.3333, 0.364], ["Ga", 0.3333, 0.6667, 0.364], ["Ga", 0.3333, 0.1667, 0.364], ["Ga", 0.5, 0.5, 0.364], ["Ga", 0.6667, 0.8333, 0.364], ["Ga", 0.5, 0.0, 0.364], ["Ga", 0.6667, 0.3333, 0.364], ["Ga", 0.8333, 0.6667, 0.364], ["Ga", 0.8333, 0.1667, 0.364], ["N", 0.1667, 0.6667, 0.3509], ["N", 0.3333, 1.0, 0.3509], ["N", 0.1667, 0.1667, 0.3509], ["N", 0.3333, 0.5, 0.3509], ["N", 0.5, 0.8333, 0.3509], ["N", 0.5, 0.3333, 0.3509], ["N", 0.6667, 0.6667, 0.3509], ["N", 0.8333, 1.0, 0.3509], ["N", 0.6667, 0.1667, 0.3509], ["N", 0.8333, 0.5, 0.3509], ["N", 0.0, 0.8333, 0.3509], ["N", 1.0, 0.3333, 0.3509], ["H", 0.3333, 1.0, 0.3298], ["H", 0.1667, 0.1667, 0.3298], ["H", 0.3333, 0.5, 0.3298], ["H", 0.5, 0.8333, 0.3298], ["H", 0.6667, 0.6667, 0.3298], ["H", 0.6667, 0.1667, 0.3298], ["H", 0.8333, 0.5, 0.3298], ["H", 0.0, 0.8333, 0.3298], ["H", 1.0, 0.3333, 0.3298], ["Ga", 0.0103, 0.5046, 0.9975], ["Ga", 0.1609, 0.8322, 0.0006], ["Ga", 0.9909, 0.9914, 0.9961], ["Ga", 0.1856, 0.3309, 0.9981], ["Ga", 0.3337, 0.6702, 0.0004], ["Ga", 0.3419, 0.1614, 0.9955], ["Ga", 0.5015, 0.5015, 0.0042], ["Ga", 0.6681, 0.8352, 0.9968], ["Ga", 0.4984, 0.0011, 0.0079], ["Ga", 0.67, 0.3515, 0.9983], ["Ga", 0.8206, 0.6404, 0.0003], ["Ga", 0.8278, 0.174, 0.995], ["N", 0.1694, 0.6703, 0.0138], ["N", 0.3292, 0.9968, 0.0144], ["N", 0.1683, 0.1555, 0.0103], ["N", 0.3362, 0.5044, 0.0138], ["N", 0.5034, 0.8348, 0.0133], ["N", 0.497, 0.3322, 0.0131], ["N", 0.6681, 0.6681, 0.0135], ["N", 0.8321, 0.0061, 0.0106], ["N", 0.6638, 0.1749, 0.0126], ["N", 0.8427, 0.4931, 0.0153], ["N", 0.9869, 0.8232, 0.0117], ["N", 0.0096, 0.3318, 0.0097], ["Ga", 0.1659, 0.6666, 0.0534], ["Ga", 0.3307, 0.9999, 0.0543], ["Ga", 0.1665, 0.1642, 0.0517], ["Ga", 0.3325, 0.5001, 0.054], ["Ga", 0.5008, 0.8316, 0.054], ["Ga", 0.4994, 0.3316, 0.0535], ["Ga", 0.668, 0.6682, 0.0537], ["Ga", 0.8338, 0.0018, 0.0516], ["Ga", 0.6694, 0.1704, 0.0535], ["Ga", 0.8352, 0.4994, 0.0542], ["Ga", 0.9973, 0.8321, 0.0525], ["Ga", 0.0014, 0.3332, 0.0513], ["N", 0.0, 0.5, 0.0667], ["N", 0.1667, 0.8333, 0.0667], ["N", 0.0, 0.0, 0.0667], ["N", 0.1667, 0.3333, 0.0667], ["N", 0.3333, 0.6667, 0.0667], ["N", 0.3333, 0.1667, 0.0667], ["N", 0.5, 0.5, 0.0667], ["N", 0.6667, 0.8333, 0.0667], ["N", 0.5, 0.0, 0.0667], ["N", 0.6667, 0.3333, 0.0667], ["N", 0.8333, 0.6667, 0.0667], ["N", 0.8333, 0.1667, 0.0667], ["Ga", 0.0, 0.5, 0.107], ["Ga", 0.1667, 0.8333, 0.107], ["Ga", 0.0, 0.0, 0.107], ["Ga", 0.1667, 0.3333, 0.107], ["Ga", 0.3333, 0.6667, 0.107], ["Ga", 0.3333, 0.1667, 0.107], ["Ga", 0.5, 0.5, 0.107], ["Ga", 0.6667, 0.8333, 0.107], ["Ga", 0.5, 0.0, 0.107], ["Ga", 0.6667, 0.3333, 0.107], ["Ga", 0.8333, 0.6667, 0.107], ["Ga", 0.8333, 0.1667, 0.107], ["N", 0.1667, 0.6667, 0.1202], ["N", 0.3333, 1.0, 0.1202], ["N", 0.1667, 0.1667, 0.1202], ["N", 0.3333, 0.5, 0.1202], ["N", 0.5, 0.8333, 0.1202], ["N", 0.5, 0.3333, 0.1202], ["N", 0.6667, 0.6667, 0.1202], ["N", 0.8333, 1.0, 0.1202], ["N", 0.6667, 0.1667, 0.1202], ["N", 0.8333, 0.5, 0.1202], ["N", 0.0, 0.8333, 0.1202], ["N", 1.0, 0.3333, 0.1202], ["Ga", 0.1667, 0.6667, 0.1605], ["Ga", 0.3333, 1.0, 0.1605], ["Ga", 0.1667, 0.1667, 0.1605], ["Ga", 0.3333, 0.5, 0.1605], ["Ga", 0.5, 0.8333, 0.1605], ["Ga", 0.5, 0.3333, 0.1605], ["Ga", 0.6667, 0.6667, 0.1605], ["Ga", 0.8333, 1.0, 0.1605], ["Ga", 0.6667, 0.1667, 0.1605], ["Ga", 0.8333, 0.5, 0.1605], ["Ga", 0.0, 0.8333, 0.1605], ["Ga", 1.0, 0.3333, 0.1605], ["N", 0.0, 0.5, 0.1737], ["N", 0.1667, 0.8333, 0.1737], ["N", 0.0, 0.0, 0.1737], ["N", 0.1667, 0.3333, 0.1737], ["N", 0.3333, 0.6667, 0.1737], ["N", 0.3333, 0.1667, 0.1737], ["N", 0.5, 0.5, 0.1737], ["N", 0.6667, 0.8333, 0.1737], ["N", 0.5, 0.0, 0.1737], ["N", 0.6667, 0.3333, 0.1737], ["N", 0.8333, 0.6667, 0.1737], ["N", 0.8333, 0.1667, 0.1737], ["Ga", 0.0, 0.5, 0.214], ["Ga", 0.1667, 0.8333, 0.214], ["Ga", 0.0, 0.0, 0.214], ["Ga", 0.1667, 0.3333, 0.214], ["Ga", 0.3333, 0.6667, 0.214], ["Ga", 0.3333, 0.1667, 0.214], ["Ga", 0.5, 0.5, 0.214], ["Ga", 0.6667, 0.8333, 0.214], ["Ga", 0.5, 0.0, 0.214], ["Ga", 0.6667, 0.3333, 0.214], ["Ga", 0.8333, 0.6667, 0.214], ["Ga", 0.8333, 0.1667, 0.214], ["N", 0.1667, 0.6667, 0.2272], ["N", 0.3333, 1.0, 0.2272], ["N", 0.1667, 0.1667, 0.2272], ["N", 0.3333, 0.5, 0.2272], ["N", 0.5, 0.8333, 0.2272], ["N", 0.5, 0.3333, 0.2272], ["N", 0.6667, 0.6667, 0.2272], ["N", 0.8333, 1.0, 0.2272], ["N", 0.6667, 0.1667, 0.2272], ["N", 0.8333, 0.5, 0.2272], ["N", 0.0, 0.8333, 0.2272], ["N", 1.0, 0.3333, 0.2272], ["H", 0.3333, 1.0, 0.2482], ["H", 0.1667, 0.1667, 0.2482], ["H", 0.3333, 0.5, 0.2482], ["H", 0.5, 0.8333, 0.2482], ["H", 0.6667, 0.6667, 0.2482], ["H", 0.6667, 0.1667, 0.2482], ["H", 0.8333, 0.5, 0.2482], ["H", 0.0, 0.8333, 0.2482], ["H", 1.0, 0.3333, 0.2482], ["Nd", 0.5461, 0.1097, 0.8144], ["O", 0.14, 0.3294, 0.6191], ["O", 0.7769, 0.155, 0.8238], ["O", 0.4984, 0.484, 0.6163], ["O", 0.2775, 0.3589, 0.963], ["Nd", 0.8499, 0.5023, 0.6476], ["Nd", 0.4729, 0.362, 0.9322], ["O", 0.97, 0.9652, 0.9574], ["O", 0.1192, 0.924, 0.657], ["O", 0.2585, 0.2906, 0.7749], ["O", 0.9259, 0.6095, 0.8008], ["O", 0.8948, 0.4997, 0.853], ["Sc", 0.4204, 0.2606, 0.8585], ["O", 0.5441, 0.7385, 0.8574], ["O", 0.152, 0.7139, 0.7368], ["Sc", 0.8272, 0.3982, 0.943], ["Sc", 0.3611, 0.4256, 0.7003], ["O", 0.1905, 0.5049, 0.8006], ["O", 0.6225, 0.5708, 0.8008], ["O", 0.7827, 0.0943, 0.8816], ["O", 0.595, 0.4469, 0.8632], ["O", 0.875, 0.6878, 0.6163], ["Sc", 0.1873, 0.7175, 0.9405], ["Sc", 0.8745, 0.8413, 0.6376], ["N", 0.9554, 0.326, 0.7648], ["Nd", 0.7443, 0.8686, 0.701], ["O", 0.8752, 0.7912, 0.7306], ["Sc", 0.7276, 0.5198, 0.8292], ["O", 0.3274, 0.6752, 0.9626], ["N", 0.681, 0.8333, 0.6247], ["O", 0.5176, 0.8569, 0.6897], ["Nd", 0.1343, 0.4121, 0.936], ["Nd", 0.2928, 0.6777, 0.703], ["Nd", 0.6189, 0.0128, 0.6465], ["O", 0.2799, 0.511, 0.6718], ["Nd", 0.7012, 0.538, 0.7079], ["O", 0.6767, 0.341, 0.8078], ["Nd", 0.2792, 0.9288, 0.7597], ["O", 0.4903, 0.1102, 0.8625], ["N", 0.5157, 0.0145, 0.7684], ["Nd", 0.5161, 0.3723, 0.7757], ["N", 0.3393, 0.1521, 0.6174], ["Nd", 0.9419, 0.5257, 0.7524], ["N", 0.0244, 0.5274, 0.9588], ["O", 0.8162, 0.7243, 0.8455], ["Nd", 0.8373, 0.7518, 0.7787], ["O", 0.6824, 0.3549, 0.616], ["O", 0.2898, 0.3302, 0.8455], ["Nd", 0.7994, 0.9579, 0.8468], ["Nd", 0.067, 0.8102, 0.6978], ["Nd", 0.319, 0.5529, 0.8392], ["N", 0.0041, 0.0315, 0.6189], ["Nd", 0.0413, 0.7642, 0.8356], ["O", 0.6253, 0.1637, 0.6928], ["Nd", 0.9483, 0.3928, 0.8163], ["O", 0.3156, 0.6434, 0.6185], ["O", 0.7925, 0.1509, 0.6149], ["N", 0.6563, 0.8099, 0.9588], ["O", 0.54, 0.61, 0.6943], ["N", 0.5148, 0.929, 0.9228], ["Nd", 0.8622, 0.2518, 0.7014], ["O", 0.6314, 0.2818, 0.919], ["Nd", 0.3776, 0.8728, 0.8836], ["Sc", 0.506, 0.3247, 0.6338], ["Nd", 0.4945, 0.6387, 0.6447], ["O", 0.8584, 0.9568, 0.7975], ["Nd", 0.8141, 0.0346, 0.9252], ["O", 0.0898, 0.3923, 0.8585], ["Sc", 0.1903, 0.1183, 0.6425], ["O", 0.4724, 0.3491, 0.7237], ["O", 0.323, 0.2548, 0.6737], ["O", 0.3143, 0.225, 0.8958], ["Sc", 0.557, 0.1081, 0.943], ["O", 0.039, 0.0665, 0.8517], ["N", 0.2468, 0.6141, 0.9075], ["O", 0.8854, 0.4842, 0.7062], ["O", 0.7299, 0.5162, 0.7541], ["O", 0.1483, 0.685, 0.6693], ["N", 0.7137, 0.4996, 0.9669], ["Sc", 0.4493, 0.2012, 0.6962], ["O", 0.9257, 0.4083, 0.907], ["Sc", 0.1745, 0.4055, 0.7651], ["O", 0.8432, 0.7186, 0.6735], ["Sc", 0.6492, 0.662, 0.877], ["O", 0.7931, 0.833, 0.8986], ["Nd", 0.7372, 0.2682, 0.8773], ["O", 0.205, 0.6996, 0.8509], ["N", 0.398, 0.1496, 0.9588], ["Nd", 0.7803, 0.7228, 0.9406], ["Sc", 0.5453, 0.0069, 0.72], ["O", 0.5595, 0.5951, 0.9162], ["N", 0.4422, 0.9477, 0.6187], ["O", 0.6138, 0.3835, 0.6698], ["O", 0.1051, 0.9051, 0.7961], ["Nd", 0.1764, 0.0259, 0.9321], ["Nd", 0.2121, 0.8155, 0.6291], ["O", 0.263, 0.4841, 0.7285], ["Sc", 0.4796, 0.732, 0.934], ["N", 0.3369, 0.0005, 0.7148], ["Nd", 0.1548, 0.1291, 0.8088], ["O", 0.0547, 0.1937, 0.914], ["Sc", 0.9492, 0.1743, 0.6362], ["O", 0.3813, 0.1807, 0.815], ["O", 0.1614, 0.8525, 0.9632], ["N", 0.7457, 0.0377, 0.7274], ["N", 0.7754, 0.195, 0.9579], ["O", 0.8631, 0.059, 0.6714], ["Nd", 0.7811, 0.0855, 0.7728], ["O", 0.186, 0.8518, 0.9069], ["Sc", 0.0763, 0.5408, 0.8797], ["Sc", 0.1458, 0.4893, 0.6409], ["Sc", 0.1322, 0.2346, 0.8752], ["O", 0.0326, 0.5517, 0.616], ["O", 0.9563, 0.3489, 0.6583]]}, "definitions": "The barrier for holes is the channel's valence edge less the insulator's, and that for electrons is the insulator's conduction edge less the channel's. By our own rule, the glass's valence edge passes over one filled level for every 20 anions, which in oxides usually puts it 0.2 to 0.7 eV under the highest, and with nitrogen can put it further. Its conduction edge passes over up to as many empty levels that are spread over fewer than ten atoms.", "run_times": ["r²SCAN and HSE06 on the channel's crystal in our DFT code (4 atoms): 11 s on 16 vCPUs (Intel Xeon).", "melt, quench and vibrations of the glass with PET-MAD, 6 runs (99 atoms): 1,910 to 2,175 s each on 4 vCPUs (AMD EPYC).", "r²SCAN relaxation of the glass in our DFT code, 6 runs (99 atoms): 373 to 821 s each on 16 vCPUs (Intel Xeon).", "levels of the glass in our DFT code, once with HSE06 and twice with dielectric-dependent PBE0, 6 runs (99 atoms): 440 to 670 s each on 16 vCPUs (Intel Xeon).", "melt and quench of the insulator on the channel with PET-MAD, 10 runs (282 atoms): 551 to 1,430 s each on 16 vCPUs (AMD EPYC, Intel Xeon).", "r²SCAN relaxation of the stack in our DFT code, 10 runs (372 atoms): 757 to 1,486 s each on 16 vCPUs (Intel Xeon)."]}